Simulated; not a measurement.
{"formula": "Li2ThGeSe4", "space_group": "P2/m", "property": "electric field gradients and quadrupole couplings", "method": {"name": "r²SCAN", "program": "dft", "known_error": "In our tests on 74 crystals, 83 quadrupole couplings of various elements lay typically 10% from the measured ones, and within 25% four times in five, though small ones can be far off."}, "notes": ["The gradients are for atoms at rest. Vzz is the tensor's principal value of largest size. A coupling is the size of eQVzz/h, for the isotope's tabulated quadrupole moment Q (Stone, IAEA, INDC(NDS)-0833, 2021). A site's number counts its element's sites in the structure's order.", "Spin–orbit coupling is left out, which can move the gradients at and beside Th. In our tests it moved some heavy elements' by next to nothing, and Bi's in Bi₂Se₃ by over half.", "We haven't compared a gradient at Th with measurement, so the known error doesn't cover it.", "The remaining notes are on the crystal's structure and ground state.", "The gap in r²SCAN is typically 20 to 30% too narrow, by our tests."], "caution": "Some of these results are doubtful; see the notes after them.", "values": {"sites": {"Li1": {"Vzz_1e21_V_per_m2": 0.016, "asymmetry": 0.27, "Vzz_axis": "at 20° to its shortest bond (to Se)", "isotope": "7Li", "quadrupole_coupling_size_MHz": 0.016, "highest_NQR_line_MHz": 0.008}, "Li2": {"Vzz_1e21_V_per_m2": -0.053, "asymmetry": 0.37, "Vzz_axis": "towards a neighbouring Se", "isotope": "7Li", "quadrupole_coupling_size_MHz": 0.051, "highest_NQR_line_MHz": 0.026}, "Th": {"Vzz_1e21_V_per_m2": -11.9, "asymmetry": 0.81, "isotope": "229Th", "quadrupole_coupling_size_MHz": 896, "highest_NQR_line_MHz": 245}, "Ge": {"Vzz_1e21_V_per_m2": 1.69, "asymmetry": 0.11, "isotope": "73Ge", "quadrupole_coupling_size_MHz": 8.0, "highest_NQR_line_MHz": 1.33}, "Se1": {"Vzz_1e21_V_per_m2": 8.85, "asymmetry": 0.1}, "Se2": {"Vzz_1e21_V_per_m2": -12.5, "asymmetry": 0.22}}}, "structure": {"cell": {"a": 6.823, "b": 4.155, "c": 7.099, "beta": 109.51}, "sites": [["Li", "1a", 0, 0, 0], ["Li", "1f", 0, 0.5, 0.5], ["Th", "1e", 0.5, 0.5, 0], ["Ge", "1g", 0.5, 0, 0.5], ["Se", "2m", 0.2451, 0, 0.745], ["Se", "2n", 0.2513, 0.5, 0.2553]], "relaxed_in": "r²SCAN", "starting_structure": "a calculated one from the Alexandria database"}, "ground_state": {"method": "r²SCAN", "program": "dft", "energy_above_hull_meV_per_atom": 76, "magnetic_order": "none"}, "notes_on_the_results": {"notes": ["Where the asymmetry is near 1, Vzz's sign and axis say little."]}, "run_times": {"this_property": ["r²SCAN single point with electric field gradients (8 atoms, 210 k-points): 10 s on 4 vCPUs (AMD EPYC)."]}}